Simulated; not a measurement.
{"formula": "Co3S8", "space_group": "R-3", "property": "electric field gradients and quadrupole couplings", "method": {"name": "r²SCAN", "program": "dft", "known_error": "In our tests on 74 crystals, none a known magnet or with a U, 83 quadrupole couplings lay typically 10% from the measured ones, but small ones can be far off, and in four salts with nearly degenerate d orbitals Fe's Mössbauer splittings were mostly 1.6 to 3 times too large."}, "notes": ["The gradients are for atoms at rest. Vzz is the tensor's principal value of largest size. A coupling is the size of eQVzz/h, for the isotope's tabulated quadrupole moment Q (Stone, IAEA, INDC(NDS)-0833, 2021). A site's number counts its element's sites in the structure's order.", "The gradients are those of the magnetic state, whose order, uneven filling of the orbitals or slight distortion can give a site a gradient or an asymmetry that the structure's symmetry forbids. Where it makes a site's atoms differ, the largest is given. An NQR line leaves out the hyperfine field of that order, which would split it.", "The remaining notes are on the crystal's structure and ground state.", "Without a U, r²SCAN can turn an insulating sulfide or selenide with moments into a metal, as r²SCAN did GaV₄S₈ in our tests, though most such metals had no gap in HSE06 either.", "r²SCAN can give a metal moments that are too large, or that the real one lacks, and can choose the wrong order."], "caution": "Some of these results are doubtful; see the notes after them.", "values": {"sites": {"Co": {"Vzz_1e21_V_per_m2": 2.67, "asymmetry": 0.84, "Vzz_axis": "at 72° to its shortest bond (to S)", "isotope": "59Co", "quadrupole_coupling_size_MHz": 27.1, "highest_NQR_line_MHz": 5.37}, "S1": {"Vzz_1e21_V_per_m2": 16.1, "asymmetry": 0.0, "isotope": "33S", "quadrupole_coupling_size_MHz": 27.1, "highest_NQR_line_MHz": 13.5}, "S2": {"Vzz_1e21_V_per_m2": 18.0, "asymmetry": 0.67, "isotope": "33S", "quadrupole_coupling_size_MHz": 30.2, "highest_NQR_line_MHz": 16.2}}}, "structure": {"cell": {"a": 7.789, "c": 9.412}, "sites": [["Co", "9d", 0.5, 0, 0.5], ["S", "6c", 0, 0, 0.1138], ["S", "18f", 0.021, 0.2656, 0.3683]], "relaxed_in": "r²SCAN", "starting_structure": "a calculated one, made by putting other elements into a structure from the Materials Project or the Crystallography Open Database and relaxing it with the learned potential PET-OMat"}, "ground_state": {"method": "r²SCAN", "program": "dft", "energy_above_hull_meV_per_atom": 14, "magnetic_order": "ferromagnetic"}, "notes_on_the_results": {"notes": ["By Löwdin's projections, Co's d orbitals hold 7.80 electrons, and dxy + dx²−y² − (dxz + dyz)/2 − dz² is +0.04, with z along the axis of Vzz. These counts move charge from anions to cations, so they compare only between sites with like neighbours, and to about 0.03 electron. A positive imbalance makes Vzz more positive, but uneven p orbitals, which aren't counted, often outweigh it.", "At S1 and S2, a coarser mesh of k-points may change the gradient by up to a quarter, or by 0.04 × 10²¹ V/m² where it is small.", "Where the asymmetry is near 1, Vzz's sign and axis say little."]}, "run_times": {"this_property": ["r²SCAN single point with electric field gradients, 2 runs (11 atoms, spin-polarised): 25 s (648 k-points) and 39 s (1,088 k-points) on 16 vCPUs (AMD EPYC).", "r²SCAN single point (11 atoms, 648 k-points, spin-polarised): 31 s on 16 vCPUs (AMD EPYC).", "Together these used 25 vCPU-minutes."]}}